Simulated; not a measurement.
{"formula": "C14H10", "space_group": "P2_1", "property": "electric field gradients and quadrupole couplings", "method": {"name": "r²SCAN+rVV10", "program": "dft", "known_error": "In our tests on 74 crystals, 83 quadrupole couplings of various elements lay typically 10% from the measured ones, and within 25% four times in five, though small ones can be far off."}, "notes": ["The gradients are for atoms at rest. Vzz is the tensor's principal value of largest size. A coupling is the size of eQVzz/h, for the isotope's tabulated quadrupole moment Q (Stone, IAEA, INDC(NDS)-0833, 2021). A site's number counts its element's sites in the structure's order.", "Our tests had no ²H. Where water or a CH₃, NH₃ or NH₄ group turns, a measured coupling is an average, and can be far smaller.", "The remaining notes are on the crystal's structure and ground state.", "In a crystal of molecules, the gap in r²SCAN+rVV10 was typically 35 to 45% narrower than by G₀W₀ in our tests."], "values": {"sites": {"C1": {"Vzz_1e21_V_per_m2": 3.0, "asymmetry": 0.1}, "C2": {"Vzz_1e21_V_per_m2": 2.96, "asymmetry": 0.18}, "C3": {"Vzz_1e21_V_per_m2": 3.0, "asymmetry": 0.15}, "C4": {"Vzz_1e21_V_per_m2": 2.73, "asymmetry": 0.32}, "C5": {"Vzz_1e21_V_per_m2": 2.59, "asymmetry": 0.22}, "C6": {"Vzz_1e21_V_per_m2": 2.91, "asymmetry": 0.08}, "C7": {"Vzz_1e21_V_per_m2": 2.96, "asymmetry": 0.15}, "C8": {"Vzz_1e21_V_per_m2": 2.57, "asymmetry": 0.2}, "C9": {"Vzz_1e21_V_per_m2": 2.85, "asymmetry": 0.17}, "C10": {"Vzz_1e21_V_per_m2": 2.98, "asymmetry": 0.35}, "C11": {"Vzz_1e21_V_per_m2": 2.89, "asymmetry": 0.08}, "C12": {"Vzz_1e21_V_per_m2": 2.94, "asymmetry": 0.36}, "C13": {"Vzz_1e21_V_per_m2": 2.91, "asymmetry": 0.2}, "C14": {"Vzz_1e21_V_per_m2": 2.76, "asymmetry": 0.3}, "H1": {"Vzz_1e21_V_per_m2": 2.9, "asymmetry": 0.06, "Vzz_axis": "towards a neighbouring C", "isotope": "2H", "quadrupole_coupling_size_MHz": 0.2, "highest_NQR_line_MHz": 0.153}, "H2": {"Vzz_1e21_V_per_m2": 2.87, "asymmetry": 0.06, "Vzz_axis": "towards a neighbouring C", "isotope": "2H", "quadrupole_coupling_size_MHz": 0.198, "highest_NQR_line_MHz": 0.152}, "H3": {"Vzz_1e21_V_per_m2": 2.9, "asymmetry": 0.07, "Vzz_axis": "towards a neighbouring C", "isotope": "2H", "quadrupole_coupling_size_MHz": 0.2, "highest_NQR_line_MHz": 0.154}, "H4": {"Vzz_1e21_V_per_m2": 2.86, "asymmetry": 0.07, "Vzz_axis": "towards a neighbouring C", "isotope": "2H", "quadrupole_coupling_size_MHz": 0.198, "highest_NQR_line_MHz": 0.152}, "H5": {"Vzz_1e21_V_per_m2": 2.87, "asymmetry": 0.07, "Vzz_axis": "towards a neighbouring C", "isotope": "2H", "quadrupole_coupling_size_MHz": 0.198, "highest_NQR_line_MHz": 0.152}, "H6": {"Vzz_1e21_V_per_m2": 2.89, "asymmetry": 0.06, "Vzz_axis": "towards a neighbouring C", "isotope": "2H", "quadrupole_coupling_size_MHz": 0.199, "highest_NQR_line_MHz": 0.152}, "H7": {"Vzz_1e21_V_per_m2": 2.86, "asymmetry": 0.07, "Vzz_axis": "towards a neighbouring C", "isotope": "2H", "quadrupole_coupling_size_MHz": 0.198, "highest_NQR_line_MHz": 0.152}, "H8": {"Vzz_1e21_V_per_m2": 2.91, "asymmetry": 0.06, "Vzz_axis": "towards a neighbouring C", "isotope": "2H", "quadrupole_coupling_size_MHz": 0.201, "highest_NQR_line_MHz": 0.154}, "H9": {"Vzz_1e21_V_per_m2": 2.84, "asymmetry": 0.07, "Vzz_axis": "towards a neighbouring C", "isotope": "2H", "quadrupole_coupling_size_MHz": 0.196, "highest_NQR_line_MHz": 0.15}, "H10": {"Vzz_1e21_V_per_m2": 2.88, "asymmetry": 0.07, "Vzz_axis": "towards a neighbouring C", "isotope": "2H", "quadrupole_coupling_size_MHz": 0.199, "highest_NQR_line_MHz": 0.153}}}, "structure": {"cell": {"a": 8.275, "b": 5.921, "c": 9.253, "beta": 96.74}, "sites": [["C", "2a", 0.0317, -0.009, 0.2318], ["C", "2a", 0.0714, 0.1604, 0.1362], ["C", "2a", 0.0906, 0, 0.3776], ["C", "2a", 0.1671, 0.3393, 0.189], ["C", "2a", 0.19, 0.1792, 0.4346], ["C", "2a", 0.2263, 0.3539, 0.3377], ["C", "2a", 0.2299, 0.0259, 0.6896], ["C", "2a", 0.2548, 0.1941, 0.5867], ["C", "2a", 0.2952, 0.0464, 0.8333], ["C", "2a", 0.322, 0.5425, 0.3916], ["C", "2a", 0.3484, 0.3869, 0.6353], ["C", "2a", 0.3795, 0.5594, 0.5346], ["C", "2a", 0.3871, 0.2374, 0.8806], ["C", "2a", 0.4126, 0.4048, 0.7826], ["H", "2a", 0.0267, 0.1505, 0.0214], ["H", "2a", 0.046, 0.3517, 0.8079], ["H", "2a", 0.0591, 0.8656, 0.4483], ["H", "2a", 0.1589, 0.8768, 0.6569], ["H", "2a", 0.199, 0.4726, 0.1169], ["H", "2a", 0.2733, 0.9147, 0.9102], ["H", "2a", 0.3477, 0.673, 0.3154], ["H", "2a", 0.4366, 0.2542, 0.9938], ["H", "2a", 0.451, 0.7044, 0.575], ["H", "2a", 0.4847, 0.553, 0.8161]], "relaxed_in": "r²SCAN+rVV10", "starting_structure": "a measured one from the Crystallography Open Database"}, "ground_state": {"method": "r²SCAN+rVV10", "program": "dft", "energy_above_hull_meV_per_atom": 138, "magnetic_order": "none"}, "notes_on_the_results": {"notes": ["The remaining notes are on the crystal's structure and ground state.", "Its volume ends 7% smaller than in the measured structure from which it began. The calculation leaves out thermal and zero-point expansion."]}, "run_times": {"this_property": ["r²SCAN+rVV10 single point with electric field gradients (48 atoms, 96 k-points): 20 s on 16 vCPUs (AMD EPYC)."]}}